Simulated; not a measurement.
{"formula": "Sr2Mg2P3", "space_group": "C2/m", "property": "large polarons", "method": {"name": "r²SCAN, by Fröhlich's model and Feynman's solution of it, from the band masses, the Born charges and the vibrations at Γ", "program": "dft", "known_error": "In our tests on six simple semiconductors and halides, the electrons' coupling lay within 20% of the value that follows from measurements in five (listed by Devreese, arXiv:cond-mat/0004497) and was half of it in CuCl (whose measured phonon we took from memory), and holes, edges of d or f bands and compounds of Pb, Bi or Po weren't tested."}, "notes": ["Masses are in electron masses, at the polar phonons' energy from each band edge, and α is the Fröhlich coupling. The model leaves out short-range forces, which can trap a carrier whatever its α.", "Here k is in the reciprocal vectors of the cell that is given."], "caution": "Some of these results are doubtful; see the notes after them.", "values": {"electron_frohlich_coupling": 1.09, "electron_polaron_binding_meV": 38, "electron_polaron_mass_m_e": 0.75, "hole_frohlich_coupling": 1.21, "hole_polaron_binding_meV": 42, "hole_polaron_mass_m_e": 0.86, "mean_longitudinal_polar_phonon_meV": 34}, "structure": {"cell": {"a": 16.12, "b": 4.31, "c": 12.034, "beta": 126.3}, "sites": [["Sr", "4i", 0.1151, 0, 0.4643], ["Sr", "4i", 0.2285, 0, 0.8295], ["Mg", "4i", 0.0883, 0, 0.1552], ["Mg", "4i", 0.4604, 0, 0.1834], ["P", "4i", 0.1152, 0, 0.9633], ["P", "4i", 0.3481, 0, 0.6992], ["P", "4i", 0.4326, 0, 0.3856]], "relaxed_in": "r²SCAN", "starting_structure": "a calculated one from the Alexandria database"}, "ground_state": {"method": "r²SCAN", "program": "dft", "energy_above_hull_meV_per_atom": 32, "magnetic_order": "none"}, "notes_on_the_results": {"notes": ["ε∞ is 7.51 and ε₀ is 14.6, and 1/ε∞ − 1/ε₀, as a mean over directions, is 0.0646. The longitudinal polar modes that screen most lie between 22 and 47 meV.", "Electrons, at the zone-boundary point k = (1, 0, −0.5): the conductivity mass is 0.59, and α uses ⟨√m⟩² = 0.70. Summed over the polar modes, α is 1.09, and with a mean phonon of 34 meV the length √(ħ/2mω) is 12.6 Å. The polaron is bound by 38.0 meV, and its mass is 0.75. With the band's anisotropy, the coupling is taken to add to the polaron's mass as α = 1.33 would in a round band. By direction and band, the masses run from about 0.35 to 2.9 or more, so one mass stands for them only roughly.", "Holes, at the zone-boundary point k = (1, 0, 0): the conductivity mass is 0.63, and α uses ⟨√m⟩² = 0.84. Summed over the polar modes, α is 1.21, and with a mean phonon of 34 meV the length √(ħ/2mω) is 11.5 Å. The polaron is bound by 41.7 meV, and its mass is 0.86. With the band's anisotropy, the coupling is taken to add to the polaron's mass as α = 1.68 would in a round band. By direction and band, the masses run from about 0.27 to 3.9 or more, so one mass stands for them only roughly.", "With so narrow a calculated gap, ε∞ and a light band's mass can be far off, and the polarons' values with them.", "The remaining notes are on the crystal's structure and ground state.", "At its size, the gap in r²SCAN is typically 20 to 40% too narrow, by our tests, and can be under half the real one."]}, "run_times": {"this_property": ["r²SCAN DFPT Γ-point phonons, permittivity and Born charges with their ground state (14 atoms, 81 k-points, 375-point k-mesh for the density and further k-points of its own for the field's response): 1.9 min on 16 vCPUs (AMD EPYC).", "r²SCAN single point with band energies, 3 runs (14 atoms, 81 k-points): from 7 s (bands at 20 k-points) to 11 s (bands at 105 k-points) on 16 vCPUs (AMD EPYC), summing to 28 s.", "r²SCAN single point with band energies, 4 runs (14 atoms, 81 k-points, bands at 10 k-points): 12 to 13 s each on 4 vCPUs (AMD EPYC), summing to 50 s.", "Together these used 42 vCPU-minutes."]}}